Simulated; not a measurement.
{"formula": "CuSn2S4", "space_group": "Fd-3m", "property": "plasma frequency and Fermi velocity", "method": {"name": "r²SCAN", "program": "The DFT code and BoltzTraP2 26.3.1", "known_error": "In our tests on 28 metals, its plasma frequencies missed the measured ones by 13% in the median and were mostly too high, most of all in the magnets Fe and FeSn, at 1.7 and 2.6 times the measured."}, "notes": ["BoltzTraP2 interpolated the bands from 35 irreducible k-points. The sums over the Fermi surface are at 300 K, without spin–orbit coupling. The plasma frequency is Drude's, unscreened. All electrons are taken to have one mean free path λ, which isn't calculated. Correlations that make electrons heavier are left out."], "values": {"plasma_frequency_eV": 3.21, "rms_fermi_velocity_1e5_m_per_s": 4.44, "resistivity_times_mean_free_path_1e-16_ohm_m2": 22.4}, "structure": {"origin_choice": 2, "cell": {"a": 10.589}, "sites": [["Cu", "8a", 0.125, 0.125, 0.125], ["Sn", "16d", 0.5, 0.5, 0.5], ["S", "32e", 0.2503, 0.2503, 0.2503]], "relaxed_in": "r²SCAN", "starting_structure": "a calculated one from the Alexandria database"}, "ground_state": {"method": "r²SCAN", "program": "dft", "energy_above_hull_meV_per_atom": 46, "magnetic_order": "none"}, "notes_on_the_results": {"notes": ["On their own k-mesh, these sums have 0.42 states per eV and atom at the Fermi level."]}, "run_times": {"this_property": ["r²SCAN single point with band energies, 2 runs (14 atoms, 6×6×6 k-mesh): 18 s (bands at 20 k-points) and 21 s (bands at 35 k-points) on 4 vCPUs (AMD EPYC).", "r²SCAN single point with band energies (14 atoms, 6×6×6 k-mesh, bands at 320 k-points): 21 s on 16 vCPUs (AMD EPYC).", "BoltzTraP2, band interpolation and Boltzmann transport, 2 runs (14 atoms, 4 bands): 3 s (20 irreducible k-points) and 3 s (35 irreducible k-points) on 4 vCPUs (AMD EPYC).", "Together these used 8.6 vCPU-minutes."]}}